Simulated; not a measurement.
{"film": "amorphous In–Ga–Zn oxide (In:Ga:Zn = 1:3:6)", "defect": "an oxygen vacancy", "method": "Plane-wave PAW DFT in VASP 6.6.1, with the potentials In_d, Ga_d_GW, Zn, O and H, at 450 eV, in a periodic amorphous cell of about 72 metal atoms, made self-consistent at the one k-point (¼, ¼, ¼). Each run begins with a rough one in PBEsol, which in a charged cell gives a BRMIX warning, as it starts from neutral atoms. Every run is a single point at a structure that r²SCAN relaxed in our DFT code, in a cell that a learned potential had quenched. A defect's structure is a minimum from a search about one site. It needn't be the lowest there, nor its charge the stable one. The cell has one defect for about 100 O, and a uniform background cancels any charge. Its O are matched to the perfect film's by the least movement, which also names any vacant site, and a distance from the defect is from the nearest of that site and its H. r²SCAN and LAK are meta-GGAs, and HSE06 is a screened hybrid. A quadrupole coupling, as NMR sees it, is C_Q = eQV_zz/h, where V_zz is the largest principal value in size of the electric field gradient at the nucleus, with the atoms at rest and no spin. η is that tensor's asymmetry, from 0 to 1, and near 1 the sign of C_Q means little. Q is 2.85783 for ²H, −25.58 for ¹⁷O, 772 for ¹¹⁵In, 107 for ⁷¹Ga and 122 for ⁶⁷Zn, in mb (Pyykkö, Mol. Phys. 116, 1328, 2018), the last good to 8%. The cores are frozen, so their polarisation is left out. The atoms described are any H, any hydroxyl's O, the nearest metal to any H on metal and, where electrons are trapped, the nearby metal or pair of metals whose spheres gain most s electrons in r²SCAN. Beside an H, those must also match the metals that hold the electrons in our DFT code. If that leaves no O or no metal, the most changed one is added, which is that within 4 Å whose 1s level the defect moves most, up or down. In, Ga and Zn count as bonded to O within 2.65, 2.35 and 2.5 Å, and to H within 2.45, 2.2 and 2.25, and H to O within 1.3.", "film's_making": "The film is modelled by 8 cubic, periodic and stoichiometric cells of 154 atoms, with no surface and no hydrogen of their own. A learned potential cooled each from a melt, at 10 K/ps from 1,900 to 700 K, at no pressure. r²SCAN relaxed the cells to zero pressure, though a cube keeps a shear stress of about 1 GPa, and aged them: it put a vacancy (neutral, and +2) or a proton at each O, or a hydride beside each metal atom, relaxed, undid that and relaxed again, and kept any form that was over 0.04 eV lower with no O–O or metal–metal bond. A wider search can still find lower ones. A sputtered or ALD film isn't made so, and its structure may differ.", "known_errors": "Against PySCF's r²SCAN with all electrons in 11 small molecules, the gradients at In, Ga and Zn were on average 10 to 12% too small with the usual potentials, and 2 to 4% with semicore ones, which free the next s and p shells. With either they were about 4% too small at O, and 3% too large at H. In four cells of amorphous InGaZnO₄, semicore potentials raised In's by 10%, Ga's by 9% and Zn's by 4%. No value here is corrected for that. In five defects' cells with the usual potentials, a cutoff of 600 eV or four k-points moved an element's in r²SCAN by under 1% on average. No larger cell was tried, and no second code has repeated a film.", "lab_check": "Against seven measured couplings of Zn, Ga and O in crystalline oxides and hydroxides, r²SCAN's median miss was 20%, which misses our bar of 15%, LAK's 20% and HSE06's 18%. r²SCAN's were 20 to 26% too small at three Ga, 43% at the one Zn, and up to 17% too large at three O. With semicore potentials, which we tried afterwards, its median miss was 18%. We found none at In or H, or in a film.", "series": "Quadrupole couplings: oxygen vacancies in amorphous In–Ga–Zn oxide (In:Ga:Zn = 1:3:6)", "cell": {"name": "cell 4, site 91", "atoms_with_no_defect": "In7 Ga21 Zn42 O84", "side_Å": 12.47, "film's_density_g/cm³": 5.44}, "charge": "+2", "metals_about_the_vacant_site_in_the_perfect_film": "In2GaZn", "atoms_within_4_Å_of_the_defect_or_described_below,_by_their_numbers_in_this_cell,_xyz_in_Å": "the vacant site: 0.00 0.00 0.00; O 81: -1.18 0.49 -1.53; In 3: -1.96 0.14 0.47; O 133: -0.77 -1.27 1.38; Zn 56: 0.87 -1.95 0.67; Ga 26: 0.18 -0.58 -2.18; O 89: 1.51 -1.36 -1.09; In 4: 1.16 2.23 0.90; O 105: -0.98 2.37 0.78; O 101: 0.96 1.15 2.65; O 109: 2.89 0.92 0.57; Zn 59: 3.17 -0.35 -0.92; O 132: 1.31 0.50 -3.06; O 144: -2.92 -1.63 -0.61; Zn 50: -1.56 -2.99 -0.91; O 97: -0.51 -2.26 -2.63; In 6: 2.56 -0.21 2.50; O 78: 2.44 -2.11 1.70; O 111: 0.27 -3.67 -0.25; O 142: 0.96 3.47 -0.80; Ga 13: -1.88 1.77 -2.71; O 114: -3.65 1.25 0.36", "about_this_form": ["The film doesn't go back once this defect is undone, so its changes include a lasting rearrangement."], "nuclei": [{"nucleus": "¹⁷O of atom 111", "is": "the most changed O within 4 Å", "neighbours_(and_how_many_O_each_metal_has)": "Ga at 1.84 Å (4 O), Zn at 2.04 Å (4 O), Zn at 2.06 Å (4 O), In at 2.20 Å (6 O)", "from_the_defect_Å": 3.68, "in_the_perfect_film": "Ga at 1.89 Å (5 O), Zn at 1.98 Å (4 O), In at 2.11 Å (6 O), Zn at 2.48 Å (6 O)", "moved_from_there_Å": 0.65, "in_the_perfect_film_in_r²SCAN": {"C_Q_MHz": -4.22, "η": 0.92}, "C_Q_MHz": {"r²SCAN": -3.28, "LAK": -3.1, "HSE06": -3.47}, "η": {"r²SCAN": 0.53, "LAK": 0.59, "HSE06": 0.49}}, {"nucleus": "¹¹⁵In of atom 4", "is": "the most changed metal within 4 Å", "neighbours": "O at 2.06, 2.12, 2.14, 2.14 and 2.19 Å; nearest metal Zn at 3.13 Å", "from_the_defect_Å": 2.67, "in_the_perfect_film": "O at 2.13, 2.13, 2.13, 2.21, 2.24 and 2.30 Å; nearest metal Ga at 3.09 Å", "moved_from_there_Å": 0.45, "in_the_perfect_film_in_r²SCAN": {"C_Q_MHz": 182, "η": 0.89}, "C_Q_MHz": {"r²SCAN": -246, "LAK": -242, "HSE06": -260}, "η": {"r²SCAN": 0.93, "LAK": 0.93, "HSE06": 0.93}}], "other_atoms_within_4_Å": {"columns": "the atom (and its neighbours), its distance from the defect in Å, C_Q in MHz in the perfect film in r²SCAN, the same here in r²SCAN, LAK and HSE06, and η here in r²SCAN", "rows": ["O 81 (InGa2, was InGa2Zn) 1.99 2.61 5.30 4.95 5.54 0.31", "In 3 (5 O, was 6 O) 2.02 -378 -358 -355 -381 0.12", "O 133 (In2Zn, was InGaZn2) 2.03 -2.88 5.26 4.88 5.54 0.64", "Zn 56 (4 O) 2.23 34.1 23.6 24.0 24.1 0.55", "Ga 26 (4 O, was 5 O) 2.27 -11.0 24.0 24.0 25.0 0.56", "O 89 (InGaZn2) 2.31 -1.71 -1.54 -1.50 -1.55 0.66", "O 105 (In2GaZn) 2.68 -2.36 -2.91 -2.86 -2.97 0.78", "O 101 (In2Zn) 3.05 -2.85 3.77 3.40 4.02 0.59", "O 109 (In2Zn2) 3.08 -1.48 -1.40 -1.29 -1.51 0.20", "Zn 59 (4 O) 3.32 18.8 23.2 23.7 23.7 0.55", "O 132 (InGaZn) 3.36 4.86 4.32 4.02 4.53 0.78", "O 144 (InZn3) 3.40 -1.81 -2.10 -2.08 -2.12 0.49", "Zn 50 (4 O, was 6 O) 3.50 -16.9 -20.7 -21.2 -21.5 0.74", "O 97 (InGaZn2) 3.50 -2.46 -2.97 -2.77 -3.07 0.64", "In 6 (5 O) 3.59 242 276 272 293 0.39", "O 78 (InZn2) 3.65 4.71 4.52 4.19 4.73 0.82", "O 142 (InGa2Zn, was InGa2) 3.69 4.79 3.63 3.41 3.77 0.83", "Ga 13 (4 O) 3.75 18.0 13.4 13.3 13.8 0.56", "O 114 (InGaZn) 3.88 6.22 6.12 5.76 6.33 0.48"]}, "run_times": ["r²SCAN ground state, with core levels and field gradients, in VASP, 2 runs (153 to 154 atoms): 477 to 615 s each on 16 vCPUs (AMD EPYC, Intel Xeon).", "LAK ground state, with core levels and field gradients, in VASP (153 atoms): 673 s on 16 vCPUs (AMD EPYC).", "HSE06 ground state, with core levels and field gradients, in VASP (153 atoms): 2,911 s on 16 vCPUs (AMD EPYC)."]}